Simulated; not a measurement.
{"formula": "Bi2CuTiS5", "space_group": "Cmc2_1", "property": "orbital make-up of the electronic states", "method": {"name": "r²SCAN+rVV10, with Löwdin's projections of the states", "program": "our DFT code", "known_error": "In our tests on 61 crystals, our DFT code and VASP agreed within 0.05 eV on a centre and 1 point on a share nine times in ten, but another choice of orbitals often changes a share by 10 to 60% of itself, and typically moves a centre by 0.1 eV, or by 0.3 for an early metal's d and 0.7 for a metal's p."}, "notes": ["Our DFT code projects the states on free atoms' orbitals, made orthogonal by Löwdin's method, and our own script averages over energy, so counts and shares are approximate.", "A shell's centre is the mean energy of the middle 80% of its filled states, over all its element's atoms, and its marks are the means around their 10% and 90% points. Its count includes its share of the bonds, so a formally empty shell has one too.", "Energies are from the Fermi level, and states are counted down to −12 eV, or −17 for Bi 6s, Bi 6p, Ti 3d and S 3p. A shell may have gaps between its marks, so its centre is a mean and needn't be a level. Weight in a distant band can pull a mark far out, and the centre too.", "Densities of states are of both spins, and are converged to about 5%, except beside narrow peaks and in dips. Those at the Fermi level are averaged over about 0.1 eV, so beside a steep edge they take in its tail.", "The rest of the states lies in shells that aren't named, such as most elements' outer s, or in no orbital, as between the atoms. Most metals' empty p shells aren't projected on, so their neighbours' counts and shares take in part of that weight.", "These states are calculated without spin–orbit coupling, which would split Bi 6p.", "The remaining notes are on the crystal's structure and ground state.", "r²SCAN+rVV10 can give a metal moments that are too large, or that the real one lacks, and can choose the wrong order."], "caution": "The crystal's structure or ground state is in some doubt; see the notes after the results.", "structure": {"cell": {"a": 3.635, "b": 16.402, "c": 12.33}, "sites": [["Bi", "4a", 0, 0.1239, 0], ["Bi", "4a", 0, 0.1207, 0.3542], ["Cu", "4a", 0, 0.4351, 0.1343], ["Ti", "4a", 0, 0.1869, 0.7051], ["S", "4a", 0, 0.0482, 0.7414], ["S", "4a", 0, 0.2852, 0.3465], ["S", "4a", 0, 0.3057, 0.071], ["S", "4a", 0, 0.3487, 0.6938], ["S", "4a", 0, 0.4938, 0.4781]], "relaxed_in": "r²SCAN+rVV10", "starting_structure": "a calculated one from the Alexandria database"}, "values": {"filled_shells": {"Bi 6s": {"electrons_per_atom": 1.9, "centre_eV": -11.35, "lower_mark_eV": -14.9, "upper_mark_eV": -5.3}, "Bi 6p": {"electrons_per_atom": 2.3, "centre_eV": null, "lower_mark_eV": null, "upper_mark_eV": -1.2}, "Cu 3d": {"electrons_per_atom": 9.6, "centre_eV": -3.11, "lower_mark_eV": -4.8, "upper_mark_eV": -1.5}, "Ti 3d": {"electrons_per_atom": 2.7, "centre_eV": -3.33, "lower_mark_eV": null, "upper_mark_eV": -0.6}, "S 3p": {"electrons_per_atom": 4.7, "centre_eV": -3.99, "lower_mark_eV": -6.2, "upper_mark_eV": -1.8}}, "states_at_the_fermi_level_per_eV_per_atom": 0.3, "mean_states_per_eV_per_atom_in_ranges_from_the_fermi_level": {"−1.5 to 0 eV": 0.25, "−0.3 to 0 eV": 0.26, "0 to 0.3 eV": 0.3, "0 to 1.5 eV": 0.68}, "shares_at_the_fermi_level_percent": {"Bi 6p": 40, "Ti 3d": 36, "S 3p": 15, "Cu 3d": 2, "Bi 6s": 1, "the rest": 7}, "states_at_the_fermi_level_per_eV_per_atom_of_its_element": {"Bi 6s": 0.007, "Bi 6p": 0.54, "Cu 3d": 0.046, "Ti 3d": 0.96, "S 3p": 0.08}}, "ground_state": {"method": "r²SCAN+rVV10", "program": "our DFT code", "energy_above_hull_meV_per_atom": 95, "magnetic_order": "ferromagnetic", "kind_of_order_is_decided_in_this_method": false}, "notes_on_the_results": {"notes": ["Part of Bi 6p lies far down, among the s bands, which pull its lower mark down to −12.9 eV, and can pull its centre too, which comes out at −5.25 eV, so neither is given as a value.", "Part of Ti 3d lies far down, among the s bands, which pull its lower mark down to −8.1 eV, so that isn't given as a value.", "Within 1.5 eV of the Fermi level the density of states, per eV and atom and averaged over about 0.1 eV, is highest (1.06) at +0.95 eV. Within 1.5 eV of the Fermi level it is lowest (0.033) at −0.65 eV.", "The remaining notes are on the crystal's structure and ground state.", "The magnetic order is undecided, since the lowest states are too close to rank with confidence.", "Spin–orbit coupling takes the ground state's largest spin moment from 0.28 to 0.08 μB."]}, "run_times": {"this_property": ["Our DFT code, r²SCAN+rVV10 single point with density of states (18 atoms, 300 k-points, 2,166-point k-mesh for the density of states, spin-polarised): 9.8 min on 16 vCPUs (AMD EPYC)."]}}